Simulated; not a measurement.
{"formula": "Ca6AlCr3Si6O24", "space_group": "C2/c", "property": "band gap", "method": {"name": "HSE06, without phonons or spin–orbit coupling", "program": "dft", "known_error": "In our tests on 44 magnetic insulators of 3d metals, HSE06 missed the measured gap, mostly an edge of absorption, by 0.7 eV on average, and was usually too wide."}, "notes": ["Excitations within a partly filled d shell can absorb light far below this gap.", "Coordinates of k are in the reciprocal axes of the conventional cell.", "The remaining notes are on the crystal's structure and ground state.", "r²SCAN+U can choose the wrong magnetic order, or give one to a crystal that really has none."], "values": {"band_gap_eV": 5.35, "gap_type": "direct", "valence_top_at": "zone-boundary point k = (1, 0, 0)", "conduction_bottom_at": "zone-boundary point k = (1, 0, 0)", "least_direct_gap_eV": 5.35, "sizes_of_the_largest_moments_within_atomic_spheres_μB": {"Cr": 2.47}}, "structure": {"cell": {"a": 16.889, "b": 11.967, "c": 11.966, "beta": 134.87}, "sites": [["Ca", "4e", 0, 0.1235, 0.25], ["Ca", "4e", 0, 0.624, 0.25], ["Ca", "8f", 0.1237, 0.25, 0.624], ["Ca", "8f", 0.2498, 0.0006, 0.1261], ["Al", "4c", 0.25, 0.25, 0], ["Cr", "4a", 0, 0, 0], ["Cr", "4b", 0, 0.5, 0], ["Cr", "4d", 0.25, 0.25, 0.5], ["Si", "4e", 0, 0.3742, 0.25], ["Si", "4e", 0, 0.8719, 0.25], ["Si", "8f", 0.127, 0.2498, 0.1248], ["Si", "8f", 0.2504, 0.4974, 0.1234], ["O", "8f", 0.0401, 0.3454, 0.991], ["O", "8f", 0.0412, 0.1543, 0.0881], ["O", "8f", 0.0472, 0.0414, 0.8928], ["O", "8f", 0.0489, 0.4603, 0.2033], ["O", "8f", 0.0952, 0.2884, 0.3936], ["O", "8f", 0.0987, 0.2134, 0.8043], ["O", "8f", 0.1542, 0.0492, 0.6943], ["O", "8f", 0.1547, 0.4533, 0.6135], ["O", "8f", 0.2023, 0.0942, 0.4147], ["O", "8f", 0.2052, 0.4001, 0.9924], ["O", "8f", 0.2116, 0.2972, 0.3062], ["O", "8f", 0.2135, 0.2046, 0.1139]], "relaxed_in": "r²SCAN+U (U = 1 eV on Cr)", "starting_structure": "a calculated one from the Materials Project"}, "ground_state": {"method": "r²SCAN+U", "program": "dft", "energy_above_hull_meV_per_atom": 1, "band_gap_eV": 3.75, "magnetic_order": "ferrimagnetic"}, "notes_on_the_results": {"notes": ["Both edges belong to the majority spin."]}, "run_times": {"this_property": ["HSE06 single point with band energies (80 atoms, 4 k-points, bands at 4 k-points, spin-polarised): 84 s on 32 vCPUs (Intel Xeon)."]}}